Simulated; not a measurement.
{"formula": "AgHf4N3", "space_group": "R-3m", "property": "plasma frequency and Fermi velocity", "method": {"name": "r²SCAN", "program": "The DFT code and BoltzTraP2 26.3.1", "known_error": "In our tests on 28 metals, its plasma frequencies missed the measured ones by 13% in the median and were mostly too high, most of all in the magnets Fe and FeSn, at 1.7 and 2.6 times the measured."}, "notes": ["BoltzTraP2 interpolated the bands from 1456 irreducible k-points. The sums over the Fermi surface are at 300 K, without spin–orbit coupling. The plasma frequency is Drude's, unscreened. All electrons are taken to have one mean free path λ, which isn't calculated. Correlations that make electrons heavier are left out."], "values": {"plasma_frequency_eV": 2.7, "rms_fermi_velocity_1e5_m_per_s": 4.28, "resistivity_times_mean_free_path_1e-16_ohm_m2": 32.8, "lowest_plasma_frequency_eV": 2.16, "highest_plasma_frequency_eV": 2.94, "resistivity_times_mean_free_path_along_best_axis_1e-16_ohm_m2": 27.9, "resistivity_times_mean_free_path_along_worst_axis_1e-16_ohm_m2": 50.9}, "structure": {"cell": {"a": 3.203, "c": 37.303}, "sites": [["Ag", "3a", 0, 0, 0], ["Hf", "6c", 0, 0, 0.1304], ["Hf", "6c", 0, 0, 0.3961], ["N", "3b", 0, 0, 0.5], ["N", "6c", 0, 0, 0.236]], "relaxed_in": "r²SCAN", "starting_structure": "a calculated one, made by putting other elements into a structure from the Materials Project or the Crystallography Open Database and relaxing it with the learned potential PET-OMat"}, "ground_state": {"method": "r²SCAN", "program": "dft", "energy_above_hull_meV_per_atom": 70, "magnetic_order": "none"}, "notes_on_the_results": {"notes": ["The plasma frequency is 2.94 eV in the ab plane and 2.16 along c, with a root mean square of 2.70. On their own k-mesh, these sums have 0.21 states per eV and atom at the Fermi level.", "The resistivity times λ is 27.9 × 10⁻¹⁶ Ω m² in the ab plane and 50.9 along c, with a harmonic mean of 32.8."]}, "run_times": {"this_property": ["r²SCAN single point with band energies, 2 runs (8 atoms, 432 k-points): 15 s (bands at 72 k-points) and 22 s (bands at 198 k-points) on 4 vCPUs (AMD EPYC).", "r²SCAN single point with band energies, 5 runs (8 atoms, 432 k-points): from 9 s (bands at 512 k-points) to 32 s (bands at 1,456 k-points) on 16 vCPUs (AMD EPYC), summing to 82 s.", "BoltzTraP2, band interpolation and Boltzmann transport, 4 runs (8 atoms, 4 bands): from 3 s (72 irreducible k-points) to 13 s (1,456 irreducible k-points) on 4 vCPUs (AMD EPYC), summing to 23 s.", "Together these used 26 vCPU-minutes."]}}